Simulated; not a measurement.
{"formula": "K2(HCO3)F·H2O", "space_group": "P2_1/m", "property": "lattice thermal conductivity", "of": {"temperature_K": 600}, "method": {"name": "the phonons' Boltzmann equation with three-phonon, four-phonon and isotope scattering, and wave-like tunnelling between branches, on forces from r²SCAN", "program": "The DFT code, phono3py 4.13 and FourPhonon 1.3, with our own scripts for the force constants", "known_error": "In our tests near 300 K, some in PBEsol, crystals that were too anharmonic for this method or had imaginary modes came out at 0.3 to 4 times the measured value."}, "notes": ["An element's sites are numbered in the order in which the structure lists them.", "Wavevectors q are in the reciprocal axes of the conventional cell.", "The remaining notes are on the crystal's structure and ground state.", "The gap in r²SCAN is typically 20 to 30% too narrow, by our tests."], "caution": "Some of these results are doubtful; see the notes after them.", "structure": {"cell": {"a": 5.431, "b": 7.152, "c": 7.443, "beta": 105.36}, "sites": [["K", "4f", 0.2048, 0.0033, 0.2657], ["H", "2e", 0.2881, 0.25, 0.8562], ["H", "2e", 0.291, 0.25, 0.6465], ["H", "2e", 0.6881, 0.25, 0.3901], ["C", "2e", 0.6902, 0.25, 0.1292], ["O", "2e", 0.1764, 0.25, 0.7279], ["O", "2e", 0.4503, 0.25, 0.0876], ["O", "2e", 0.8166, 0.25, 0.3141], ["O", "2e", 0.8313, 0.25, 0.0203], ["F", "2e", 0.5022, 0.25, 0.5103]], "relaxed_in": "r²SCAN", "starting_structure": "a measured one from the Crystallography Open Database"}, "values": {"conductivity_W_per_m_K": null}, "ground_state": {"method": "r²SCAN", "program": "dft", "energy_above_hull_meV_per_atom": 0, "magnetic_order": "none"}, "notes_on_the_results": {"notes": ["The conductivity isn't settled, since at 600 K the calculated widths of its phonons are on average 61.2% of their frequencies, counting none as over 100%, and we trust this perturbation theory only up to 8%. Without four-phonon scattering, whose calculated rates are unsure once they are so high, the mean width would be 11.8%. The fitted force constants give no imaginary phonon.", "The solution itself came to 1.65 W/(m K), as a mean over directions. That and the figures below may be far off, and count as no values. In our tests, crystals that were too anharmonic mostly came out at 0.4 to 0.9 times their measured conductivities, but CuI at 4 times. The force constants were fitted to the forces in 70 randomly displaced supercells, with Born charges found by perturbation theory with r²SCAN.", "By direction, the solution came to 2.35 W/(m K) along a, 0.27 along b and 2.63 along c, and its principal values are 0.27, 1.76 and 2.92. The lowest lies along b.", "The heat capacity is 2.49 MJ/(m³ K). In displacements as large as classical thermal motion's, the cubic forces are 27% of the harmonic ones. The strongest bonds set that figure, which says little of a loosely held atom. Over all the modes, most of which carry little heat, the phonons' widths are on average 61.2% of their frequencies, and would be 11.8% without four-phonon scattering. Four-phonon collisions make 63% of the scattering of those that carry the heat.", "Half of the heat is carried by phonons below 39 cm⁻¹, and nine tenths below 207, in a spectrum that reaches 3519 and whose widest gap runs from 1733 to 2903. Half is carried by free paths of over 1.3 nm, in modes that hold 0.39% of the heat capacity. Half is carried by phonons that are faster than 2.5 km/s, and half by those that live longer than 0.48 ps. These medians follow whichever modes still carry the heat, so more scattering can raise them. Those figures are of the mean over directions. In the worst one, half of the heat is carried by modes that hold 0.28% of the heat capacity, and the carriers' velocities have a median component that way of 1.7 km/s, and their lifetimes a median of 0.28 ps. In the best, those are 0.23%, 1.9 km/s and 0.47 ps.", "By frequency, in steps of 50 cm⁻¹ from zero, the shares of the heat are 62, 16, 7, 4, 4, 0 and 4%, with 3% above 350. By branch, counted from the lowest at each wavevector, the first 6 carry 10, 42, 17, 3, 3 and 2%, and the other 60 together 24%.", "These are the 8 modes with the largest shares of the heat on this mesh of 315 wavevectors, each with its number of equivalent wavevectors, its frequency, speed and lifetime, and their joint share: branch 2 at q = (1/9, 0, 0), ×2, 17 cm⁻¹, 2.5 km/s, 5.4 ps, 5.9%; branch 3 at q = (1/9, 0, 0), ×2, 35 cm⁻¹, 5.1 km/s, 1.4 ps, 5.8%; branch 2 at q = (0, 0, 1/5), ×2, 23 cm⁻¹, 2.7 km/s, 3.4 ps, 5.4%; branch 2 at q = (1/9, 0, −1/5), ×2, 30 cm⁻¹, 2.7 km/s, 3.1 ps, 4.9%; branch 2 at q = (0, 1/7, 1/5), ×4, 30 cm⁻¹, 2.6 km/s, 1.8 ps, 4.3%; branch 2 at q = (1/9, 1/7, 0), ×4, 25 cm⁻¹, 2.6 km/s, 2.0 ps, 4.0%; branch 3 at q = (0, 1/7, 0), ×2, 29 cm⁻¹, 4.2 km/s, 1.1 ps, 3.2%; branch 1 at q = (0, 1/7, 0), ×2, 3 cm⁻¹, 2.5 km/s, 1.9 ps, 1.8%. The modes nearest Γ also stand for the longer waves that the mesh misses, so their shares, and those of the lowest frequencies, depend on the mesh. The four-phonon rates are sampled at random, so the lifetime and share of a mode that is scattered mostly that way can be far off.", "It would be 22% higher without four-phonon scattering, the same with one isotope of each element, and the same by relaxation times, which treat every collision as resisting the flow. Tunnelling between modes gives 94% of it, or 1.6 W/(m K), which is left out of the shares of the heat above. In grains of 100 nm, whose walls scatter every phonon, it is 1.65 W/(m K), or 100% as much. That includes 1.6 W/(m K) of tunnelling, which was calculated again with the walls' scattering added to the modes' widths. Of the heat in those grains, tunnelling aside, half is carried below 39 cm⁻¹ and nine tenths below 211, and the lowest three branches carry 68%. With tunnelling, the conductivity within such a grain is 2.34 W/(m K) along a, 0.27 along b and 2.63 along c. Tunnelling isn't calculated again for the mean values without four-phonon scattering and with one isotope of each element, but is held at 1.6 W/(m K).", "By the fitted force constants, the lowest optical mode at Γ is 66 cm⁻¹, moving the atoms mostly along b, with 57% of its kinetic energy on O (30% on O1 and 14% on O3) and 37% on K; and the lowest mode of the waves that double the cell, at q = (1/2, 0, 1/2), is 27 cm⁻¹, moving the atoms mostly along b, with 45% of its kinetic energy on K, 35% on O (12% on O4 and 11% on O1) and 17% on F. Under 40 cm⁻¹ the fit can be off by tens of cm⁻¹, and can hide a weak instability. A mode can be low because its atoms are heavy, so these shares needn't show which atom is held most loosely.", "At 600 K its phonons are strongly damped. Heat then also shifts their frequencies, which is left out, and can change the value by a third or more. The widths and the four-phonon share may be too high, and the conductivity too low, since the crystal has stiff bonds, with phonons up to 3519 cm⁻¹, and where such bonds swing, as in a molecular ion, this method can overstate four-phonon scattering. Hydrogen's zero-point motion is large, and its effect on the force constants is left out. In our test, r²SCAN gave LiH 1.5 times its measured conductivity, and NaH 3 times a pressed pellet's.", "A separate calculation of its harmonic spectrum, by frozen waves, found no imaginary mode at its own wavevectors."]}, "run_times": {"this_property": ["Drawing of randomly displaced supercells: 2 s on 4 vCPUs (Intel Xeon).", "r²SCAN single point, 66 runs: from 6 s (110 atoms, 2 k-points) to 16 s (110 atoms, 6 k-points) on 16 vCPUs (AMD EPYC), summing to 11 min.", "r²SCAN single point, 8 runs (66 atoms, 4 k-points): 20 to 22 s each on 4 vCPUs (AMD EPYC), summing to 2.8 min.", "r²SCAN DFPT permittivity and Born charges with their ground state (22 atoms, 36 k-points, further k-points of its own for the field's response): 11 s on 16 vCPUs (AMD EPYC).", "phono3py and FourPhonon, phonon Boltzmann transport with three-phonon scattering and randomly sampled four-phonon processes, after a fit of force constants to given forces (22 atoms, 315 three-phonon q-points): 4.3 min on 16 vCPUs (AMD EPYC).", "Together these used 4.3 vCPU-hours."]}}